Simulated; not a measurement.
{"formula": "La3CoInS7", "space_group": "P6_3", "property": "magnetic ground state among collinear orders", "method": {"name": "r²SCAN", "program": "dft", "known_error": "On insulators without a U in our tests, it told rightly whether a magnet has a net moment or is an antiferromagnet in 124 of 135, missed measured ordered moments by 0.4 μB on average, and gave an order to 9 of 22 that really have none. Its competing phases and elements may have used one too. Put on one zero, their energies agreed within 0.13 meV per atom in nine of ten, but about one magnetic run in fifty ended in another state."}, "notes": ["The moments are spins alone, and a site's is that within a sphere whose radius is about 0.4 of its atom's shortest bond.", "A label such as S3 counts that element's sites, in the structure's order."], "caution": "Some of these results are doubtful; see the notes after them.", "structure": {"cell": {"a": 10.155, "c": 6.353}, "sites": [["La", "6c", 0.1515, 0.3736, 0], ["Co", "2a", 0, 0, 0.1869], ["In", "2b", "1/3", "2/3", 0.5713], ["S", "2b", "1/3", "2/3", 0.193], ["S", "6c", 0.0822, 0.5669, 0.7372], ["S", "6c", 0.0942, 0.2243, 0.4191]], "relaxed_in": "r²SCAN", "starting_structure": "a measured one from the Crystallography Open Database"}, "values": {"magnetic_order": "antiferromagnetic", "kind_of_order_is_decided_in_this_method": false, "net_moment_μB_per_formula_unit": 0.0, "site_moments_μB": {"Co": [2.47, -2.47], "S3": [0.1, -0.1]}, "list_of_orders": [{"order": "the ground state's order (spins opposed in none of the Co–Co pairs at 3.18 Å and 2/3 at 10.16 Å)", "energy_meV_per_magnetic_atom": -0.6}, {"order": "parallel spins", "energy_meV_per_magnetic_atom": 0}, {"order": "spins opposed in half of the Co–Co pairs at 3.18 Å and none at 10.16 Å", "energy_meV_per_magnetic_atom": 3.5}, {"order": "spins opposed in all of the Co–Co pairs at 3.18 Å and none at 10.16 Å", "energy_meV_per_magnetic_atom": 8.5}]}, "ground_state": {"method": "r²SCAN", "program": "dft", "energy_above_hull_meV_per_atom": 29}, "notes_on_the_results": {"notes": ["By their coarse meshes of k-points, the list's energies can be several meV off.", "The magnetic order is undecided, since the lowest states are too close to rank with confidence. One of them has a net moment of 3.0 μB per formula unit, and the values are for another. Spins are parallel out to 9.53 Å, and opposed in 2/3 of the Co–Co pairs at 10.16 Å and in 2/3 at 10.64 Å. The spins form alternating (100) layers, 8.8 Å apart.", "This is the lowest state found from 16 collinear starts. The list's distances and energies, per Co, are from rougher runs with fewer k-points, on one structure close to the final one. With the two compared states relaxed and with the full k-points, this state lies 0.6 meV per Co below parallel spins.", "Parallel spins gain 291 meV per Co over the state to which they first led, and 5.5 over their best final run, when they are relaxed from this order's own structure. The comparison of the orders is with that state.", "In its magnetic order, a distortion shifts atoms by up to 0.02 Å, which is averaged out in the structure that is given. Before that averaging, Co has 6 S at 2.46 to 2.62 Å.", "Without a U, the gap in r²SCAN of a compound with moments on an open d shell can be several times too narrow."]}}